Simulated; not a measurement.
{"formula": "Na2MgThTe4", "space_group": "P2/m", "property": "relaxed structure and formation energy", "method": {"name": "r²SCAN+rVV10", "program": "our DFT code"}, "notes": ["A learned potential took the relaxation's first steps, and DFT finished it. No distortion of lower symmetry was looked for, except any that an order of spins or orbitals brings, so the crystal may be unstable against one.", "The values with spin–orbit coupling rest on a further run, with no atom moved. All the others leave it out. In our tests on ThN and ThTe, the coupling raised the formation energy by 0.01 eV per atom in our DFT code, but by 0.06 and 0.03 in VASP.", "The hull is built from a list of measured and predicted phases of these elements, in the same method. Most of those were relaxed by a learned potential and then loosely by DFT, which in a few left the potential's cell as it was.", "In our tests the cohesive energies of Th to Cm missed by up to 1 eV per atom.", "A label such as Na1 counts that element's sites, in the structure's order.", "The formation energy is relative to bcc Na, hcp Mg, fcc Th and trigonal Te.", "Our list of phases has no other structure of this formula, so none was compared.", "Thorium has no stable isotope, so this crystal is radioactive.", "The gap in r²SCAN+rVV10 is typically 20 to 30% too narrow, by our tests.", "With spin–orbit coupling a gap in r²SCAN+rVV10 is usually too narrow, so it needn't be nearer the real one than the gap without."], "values": {"formation_energy_eV_per_atom": -1.246, "energy_above_hull_meV_per_atom": 27, "cohesive_energy_eV_per_atom": 3.8, "band_gap_eV": 1.49, "gap_is_direct": true, "least_direct_gap_eV": 1.49, "density_g_per_cm3": 5.41, "volume_Å3_per_atom": 31.16, "magnetic_order": "none", "formation_energy_with_spin_orbit_eV_per_atom": -1.241, "band_gap_with_spin_orbit_eV": 1.31, "least_direct_gap_with_spin_orbit_eV": 1.31, "dimensions_of_bonding": 3, "is_polar": false, "nearest_neighbours_Å": {"Mg–Te": 3.02, "Th–Te": 3.1, "Na–Te": 3.17}, "neighbours": {"Na1": "6 Te (4 at 3.17 and 2 at 3.19 Å) [NaTe₆ octahedron, angles 85 to 95°]", "Na2": "6 Te (2 at 3.21 and 4 at 3.29 Å) [NaTe₆ octahedron, angles 85 to 95°]", "Mg": "6 Te (4 at 3.02 and 2 at 3.07 Å) [MgTe₆ octahedron, angles 85 to 95°]", "Th": "6 Te (2 at 3.10 and 4 at 3.13 Å) [ThTe₆ octahedron]", "Te1": "2 Mg at 3.02 Å, 1 Th at 3.10 Å and 3 Na (1 at 3.19 and 2 at 3.29 Å)", "Te2": "1 Mg at 3.07 Å, 2 Th at 3.13 Å and 3 Na (2 at 3.17 and 1 at 3.21 Å)"}, "lowest_mixture_of_other_formulas": [{"formula": "Na2ThTe3", "space_group": "C2/m", "share_of_atoms": 0.75, "formation_energy_eV_per_atom": -1.354, "structure_is_from": "Alexandria"}, {"formula": "MgTe", "space_group": "P6_3mc", "share_of_atoms": 0.25, "formation_energy_eV_per_atom": -1.029, "structure_is_from": "the Materials Project"}], "energy_above_that_mixture_meV_per_atom": 27}, "structure": {"cell": {"a": 7.56, "b": 4.442, "c": 7.856, "beta": 109.07}, "sites": [["Na", "1a", 0, 0, 0], ["Na", "1e", 0.5, 0.5, 0], ["Mg", "1f", 0, 0.5, 0.5], ["Th", "1g", 0.5, 0, 0.5], ["Te", "2m", 0.2319, 0, 0.7261], ["Te", "2n", 0.2477, 0.5, 0.2586]], "relaxed_in": "r²SCAN+rVV10", "before_relaxation": {"source": "a calculated one from the Alexandria database", "space_group": "P2/m", "cell": {"a": 7.606, "b": 4.475, "c": 7.995, "beta": 108.98}, "sites": [["Na", "1a", 0, 0, 0], ["Na", "1e", 0.5, 0.5, 0], ["Mg", "1f", 0, 0.5, 0.5], ["Th", "1g", 0.5, 0, 0.5], ["Te", "2m", 0.2307, 0, 0.7221], ["Te", "2n", 0.2507, 0.5, 0.2619]]}}, "notes_on_the_results": {"notes": ["Through its 6 Te, Na1 shares edges with 6 Na, 4 Mg and 2 Th, and corners with 6 Th. Through its 6 Te, Na2 shares edges with 6 Na, 2 Mg and 4 Th, and corners with 6 Mg. Through its 6 Te, Mg shares edges with 6 Na, 2 Mg and 4 Th, and corners with 6 Na. Through its 6 Te, Th shares edges with 6 Na, 4 Mg and 2 Th, and corners with 6 Na.", "No moments survive from a start with parallel spins.", "The band gap is direct, at Γ."], "on_the_method": {"known_error": "On compounds with a large volume per atom in our tests, it missed measured formation enthalpies by 0.06 eV per atom and volumes by 1.7% on average. Its competing phases and elements may have used any of our builds. Put on one zero, their energies agreed within 0.13 meV per atom in nine of ten, but about one magnetic run in fifty ended in another state."}}, "run_times": {"relaxation_and_ground_state": ["The learned potential PET-MAD, first guess at the structure, which DFT may not use (8 atoms): 11 s on 4 vCPUs (AMD EPYC).", "Our DFT code, r²SCAN+rVV10 single point, 3 runs (8 atoms): from 11 s (32 k-points) to 26 s (144 k-points) on 4 vCPUs (Intel Xeon), summing to 60 s.", "Our DFT code, r²SCAN+rVV10 relaxation (8 atoms, 36 k-points, 5 steps): 21 s on 4 vCPUs (Intel Xeon).", "Our DFT code, r²SCAN+rVV10 single point with band energies (8 atoms, 36 k-points, bands at 108 k-points): 15 s on 16 vCPUs (Intel Xeon).", "Our DFT code, r²SCAN+rVV10 single point with band energies (8 atoms, 36 k-points, bands at 21 k-points): 15 s on 4 vCPUs (Intel Xeon).", "Our DFT code, r²SCAN+rVV10+SOC single point with band energies, 2 runs (8 atoms, 32 k-points): 9 s (bands at 11 k-points) and 16 s (with a search for the band edges over many further k-points) on 16 vCPUs (Intel Xeon).", "Together these used 18 vCPU-minutes."]}}